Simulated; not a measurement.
{"formula": "CsBiZnTe3", "space_group": "Cmcm", "property": "lattice thermal conductivity", "of": {"temperature_K": 300}, "method": {"name": "the phonons' Boltzmann equation with three-phonon, four-phonon and isotope scattering, and wave-like tunnelling between branches, on forces from r²SCAN+rVV10", "program": "The DFT code, phono3py 4.13 and FourPhonon 1.3, with our own scripts for the force constants", "known_error": "In our test of r²SCAN near 300 K on 44 crystals that are bonded in three dimensions, it lay typically 13% above single crystals' measured values and 50% above polycrystals', and one in ten was off by a factor of 2."}, "notes": ["The crystal is taken as perfectly ordered, and any mixing of its elements on one kind of site, as in a solid solution, would usually lower the conductivity, and greatly if their masses differ widely.", "The conductivity is a mean over directions, for the perfect lattice as it is at 0 K, whether or not that survives to this temperature.", "The force constants were fitted to the forces in 118 randomly displaced supercells, with Born charges found by perturbation theory with r²SCAN.", "The strongest bonds set the cubic forces' share, which says little of a loosely held atom.", "The carriers' medians are weighted by the heat that each mode carries, and that of the free path needn't be the product of the other two. These medians follow whichever modes still carry the heat, so more scattering can raise them.", "The carriers' speed along a direction is only its part that way, and the figures that name no direction are of the mean.", "Branches are counted from the lowest at each wavevector.", "The phonons' mesh has 750 wavevectors, and a listed mode's share of the heat is that of all its equivalent wavevectors together. The modes nearest Γ also stand for the longer waves that the mesh misses, so their shares, and those of the lowest frequencies, depend on the mesh.", "Tunnelling between branches is in the conductivity, and is left out of the shares of the heat and of the medians.", "An element's sites are numbered in the order in which the structure lists them.", "Wavevectors q are in the reciprocal axes of the conventional cell. After ≡ comes the shortest equivalent one.", "The vibrations are calculated without spin–orbit coupling, which can shift them with such heavy atoms.", "The remaining notes are on the crystal's structure and ground state.", "The ground state's two gaps alone don't show whether spin–orbit coupling has inverted the bands.", "Without spin–orbit coupling, the gap in r²SCAN+rVV10 of a compound of Pb, Bi or Po can be far wider than the real one, as it is in PbTe and Bi₂Te₃.", "With spin–orbit coupling a gap in r²SCAN+rVV10 is usually too narrow, unless the bands are inverted, so it needn't be nearer the real one than the gap without."], "structure": {"cell": {"a": 4.457, "b": 16.581, "c": 11.798}, "sites": [["Cs", "4c", 0, 0.2585, 0.25], ["Bi", "4a", 0, 0, 0], ["Zn", "4c", 0, 0.5453, 0.25], ["Te", "4c", 0, 0.9461, 0.25], ["Te", "8f", 0, 0.3734, 0.5564]], "relaxed_in": "r²SCAN+rVV10", "starting_structure": "a calculated one, made by putting other elements into a structure from the Materials Project or the Crystallography Open Database and relaxing it with the learned potential PET-OMat"}, "values": {"conductivity_W_per_m_K": 0.91, "conductivity_by_axis_W_per_m_K": {"a": 1.3, "b": 0.39, "c": 1.0}, "isotopically_pure_conductivity_W_per_m_K": 0.91, "conductivity_in_100_nm_grains_W_per_m_K": 0.76, "conductivity_by_axis_within_one_100_nm_grain_W_per_m_K": {"a": 1.1, "b": 0.3, "c": 0.9}, "frequency_below_which_heat_is_carried_in_100_nm_grains_cm-1": {"50%": 32, "90%": 89}, "percent_of_heat_by_the_lowest_three_branches_in_100_nm_grains": 47, "lattice_thermal_diffusivity_mm2_per_s": 0.81, "isochoric_heat_capacity_MJ_per_m3_K": 1.12, "heat_carriers": {"median_free_path_nm": 11, "median_speed_km_per_s": 1.2, "median_lifetime_ps": 9.1, "percent_of_heat_capacity_that_carries_half_the_heat": 2.4}, "heat_carriers_along_the_best_direction": {"median_speed_km_per_s": 1.1, "median_lifetime_ps": 9.0, "percent_of_heat_capacity_that_carries_half_the_heat": 1.8}, "heat_carriers_along_the_worst_direction": {"median_speed_km_per_s": 0.8, "median_lifetime_ps": 18, "percent_of_heat_capacity_that_carries_half_the_heat": 0.31}, "frequency_below_which_heat_is_carried_cm-1": {"50%": 28, "90%": 86}, "percent_of_heat_by_frequency_cm-1": {"0 to 10": 10, "10 to 20": 21, "20 to 30": 21, "30 to 40": 13, "40 to 50": 10, "50 to 60": 5, "60 to 70": 3, "70 to 80": 4, "80 to 90": 4, "90 to 100": 3, "over 100": 5}, "percent_of_heat_by_branch": {"1": 19, "2": 18, "3": 18, "4": 7, "5": 8, "6": 3, "7 to 36": 27}, "modes_that_carry_the_most_heat": [{"branch": 3, "at": "q = (1/15, 0, 0)", "equivalent_wavevectors": 2, "frequency_cm-1": 14, "speed_km_per_s": 2.7, "lifetime_ps": 80, "percent_of_heat": 3.7}, {"branch": 3, "at": "q = (0, 1/5, 0)", "equivalent_wavevectors": 2, "frequency_cm-1": 8, "speed_km_per_s": 2.0, "lifetime_ps": 96, "percent_of_heat": 1.8}, {"branch": 2, "at": "q = (0, 0, 1/5)", "equivalent_wavevectors": 2, "frequency_cm-1": 9, "speed_km_per_s": 1.6, "lifetime_ps": 87, "percent_of_heat": 1.7}, {"branch": 3, "at": "q = (1/15, 1/5, 0)", "equivalent_wavevectors": 4, "frequency_cm-1": 17, "speed_km_per_s": 2.6, "lifetime_ps": 24, "percent_of_heat": 1.6}, {"branch": 1, "at": "q = (1/15, 1/5, 0)", "equivalent_wavevectors": 4, "frequency_cm-1": 8, "speed_km_per_s": 1.2, "lifetime_ps": 90, "percent_of_heat": 1.4}, {"branch": 2, "at": "q = (1/15, 0, 0)", "equivalent_wavevectors": 2, "frequency_cm-1": 8, "speed_km_per_s": 1.5, "lifetime_ps": 93, "percent_of_heat": 1.4}, {"branch": 2, "at": "q = (1/15, 0, 1/5)", "equivalent_wavevectors": 4, "frequency_cm-1": 14, "speed_km_per_s": 1.7, "lifetime_ps": 41, "percent_of_heat": 1.3}, {"branch": 3, "at": "q = (1/15, 1/5, 1/5)", "equivalent_wavevectors": 8, "frequency_cm-1": 23, "speed_km_per_s": 2.5, "lifetime_ps": 9.8, "percent_of_heat": 1.2}], "heat_capacity_weighted_anharmonic_linewidth_percent_of_frequency": 3.6, "cubic_forces_at_classical_thermal_displacements_percent_of_harmonic": 24, "four_phonon_percent_of_heat_carrying_phonons_scattering": 8, "tunnelling_percent_of_conductivity": 13}, "ground_state": {"method": "r²SCAN+rVV10", "program": "dft", "energy_above_hull_meV_per_atom": 1, "magnetic_order": "none"}, "notes_on_the_results": {"notes": ["The conductivity would be 9% higher without four-phonon scattering, and 4% lower in the relaxation-time approximation.", "Our own correction for the longest sound waves, which phono3py's mesh samples poorly, gives 8% of the conductivity.", "The grains' walls are taken to scatter every phonon. The conductivity in grains includes 0.12 W/(m K) of tunnelling, which was calculated again with the walls' scattering added to the modes' widths. The values by axis within one grain include tunnelling.", "Tunnelling isn't calculated again for the mean values without four-phonon scattering and with one isotope of each element, but is held at 0.12 W/(m K).", "By the fitted force constants, the lowest optical mode at Γ is 24 cm⁻¹, with 46% of its kinetic energy on Bi, 33% on Te (28% on Te2) and 20% on Cs; and the lowest mode of the waves that double the cell, at the zone-boundary point q = (1, 0, 0) ≡ (0, 1, 0), is 16 cm⁻¹, moving the atoms mostly along c, with 46% of its kinetic energy on Te (23% on Te1 and 23% on Te2) and 46% on Bi. Under 40 cm⁻¹ the fit can be off by tens of cm⁻¹, and can hide a weak instability. A mode can be low because its atoms are heavy, so these shares needn't show which atom is held most loosely.", "A separate calculation of its harmonic spectrum, by frozen waves, found no imaginary mode at its own wavevectors."]}, "run_times": {"this_property": ["Drawing of randomly displaced supercells: 2 s on 4 vCPUs (AMD EPYC).", "r²SCAN+rVV10 single point, 122 runs: from 6 s (48 atoms, 4 k-points) to 58 s (60 atoms, 12 k-points) on 16 vCPUs, summing to 32 min.", "r²SCAN DFPT permittivity and Born charges with their ground state (12 atoms, 81 k-points, 672-point k-mesh for the density and further k-points of its own for the field's response): 4.3 min on 16 vCPUs (AMD EPYC).", "phono3py and FourPhonon, phonon Boltzmann transport with three-phonon scattering and randomly sampled four-phonon processes, after a fit of force constants to given forces (12 atoms, 750 three-phonon q-points): 3.8 min on 16 vCPUs (AMD EPYC).", "Together these used 11 vCPU-hours."]}}